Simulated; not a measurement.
{"subject": "Segregation of Ti in place of Mo to the coincidence interface of tetragonal MoSi2(110) with N-terminated TiN(111)", "series": ["Guests in place of Mo at the coincidence interface of tetragonal MoSi2(110) with N-terminated TiN(111), in which the guest changes", "Ti in place of Mo at the interfaces of MoSi2 (C11b), in which the other material or the faces that meet changes"], "method": "Plane-wave PAW r²SCAN, at a cutoff of 510 eV, with no spin–orbit coupling, zero-point energy or entropy. The periodic cell has 141 sites and one guest for every 0.71 nm² of the interface, 9.0 Å from its images. Its size is fixed, and its second interface, whose atoms are held, is 14.2 Å away across the MoSi2. The learned potential PET-MAD proposed forms at the interface from 35 starts. r²SCAN relaxed 4 of those forms, mostly the likeliest to be lowest. The perfect crystal, in a cell of 81 sites, was searched likewise. Throughout, the perfect crystal included, the guest replaces one Mo atom. It may prefer another sort of site, which isn't compared here. A guest beside a vacancy wasn't tried, and a large one may lie lower there. Nor was it tried on the sites of the TiN or inside that, where it may lie lower. Relaxations ran to 0.015 eV/Å, looser than the program's default, on 6 k-points with a Gaussian smearing of 0.25 eV. Each energy is a single point on 35 k-points, at a smearing of 0.15 eV, with a search for lower electronic states, extrapolated to no smearing. In those the program solves a few k-points and interpolates to the rest, which isn't its default, and the search's trials take a coarser mesh. The other cells' meshes are about as dense. The other methods are such single points on r²SCAN's lowest structures, scaled to their own volume of MoSi2: PBEsol (480 eV, lengths × 0.9978) and RPBE (480 eV, lengths × 1.0101). Neighbours are an element's atoms up to 1.25 times as far as its nearest. A segregation energy is a form's energy less that of the guest's lowest form in the perfect crystal, so a negative one means that the interface binds it. The perfect crystal's lowest form was also relaxed in r²SCAN in a cell of 432 sites. That changes its lowest energy by -0.06 eV in r²SCAN, -0.03 eV in PBEsol and -0.03 eV in RPBE, and the segregation energies count from there. Whether the guest would dissolve or precipitate isn't tested.", "known_errors": "In our tests on 6 cases at interfaces, twice the area moved the lowest segregation energy by 0.04 eV on average (8% of the mean size, and at most 0.11 eV), and the change in the work of separation by 0.07 eV on average (8% of the mean size, and at most 0.18 eV). Harder searches on other potentials found a form over 0.05 eV lower, in the bulk or at the interface, in none of 20 random cases, and on the faces in 4 of 20. None of those tests had a compound wire or SiO2. In MoSi2 and WSi2 a defect's energy can converge slowly with the cell's size. So a weak binding's sign may differ at a lower coverage. ", "lab_check": "Too few measurements could be compared to pass or fail our segregation energies at interfaces. Against the only one, a loosely measured enthalpy at Al's interface with Al₂O₃, r²SCAN bound the guest too weakly, by 57% of the measured size.", "clean_interface": {"method": "r²SCAN", "surface_cells_of_wire_and_partner": [4, 9], "angle_between_their_shortest_lattice_vectors_deg": 0.1, "wire_strain_percent": 0, "partner_principal_strains_percent": [0.9, 0.6], "wire_thickness_A": 14.2, "partner_thickness_A": 9.4, "wire_atoms_in_a_full_layer": 12, "wire_atoms_added_at_the_interface": 6, "wires_outer_layers": [{"atoms": 6, "spacing_from_the_partners_first_layer_A": 0.97}, {"atoms": 12, "spacing_from_the_partners_first_layer_A": 3.25}], "pairs_across_the_interface": {"Mo-N": {"shortest_A": 2.11, "within_2.7_A": {"pairs_per_nm2": 8.5, "mean_A": 2.15}}, "Mo-Ti": {"shortest_A": 2.66, "within_3.77_A": {"pairs_per_nm2": 8.5, "mean_A": 2.81}}, "Si-N": {"shortest_A": 1.81, "within_2.18_A": {"pairs_per_nm2": 16.9, "mean_A": 1.86}}, "Si-Ti": {"shortest_A": 2.41, "within_3.25_A": {"pairs_per_nm2": 14.1, "mean_A": 2.8}}}, "work_of_separation_J_m2": 3.15, "parted_face": "The faces keep the interface's own arrangement or number of atoms, so they aren't both perfect.", "work_of_adhesion_against_a_perfect_face_J_m2": 2.27, "work_of_parting_one_layer_within_the_wire_J_m2": 4.23, "found_by": "learned potentials' searches over translations and the number of the wire's formula units, with the lowest forms relaxed in r²SCAN. The orientation and termination were chosen, and the interface was kept sharp."}, "in_the_perfect_crystal": [{"form": "in place of Mo", "r²SCAN": {"site_without_the_guest": {"neighbours": "10 Si at a mean 2.60 Å and 4 Mo at a mean 3.20 Å", "Voronoi_volume_A3": 13.3}, "guest_to_neighbours_A": {"Si": [2.59, 2.59, 2.6, 2.6, 2.6, 2.6, 2.6, 2.6, 2.6, 2.6], "Mo": [3.22, 3.22, 3.22, 3.22]}, "guest_Voronoi_volume_A3": 13.2, "largest_move_of_the_host_A": 0.03, "guest_Bader_charge_e": 1.19, "guest_Hirshfeld_moment_muB": 0.0}, "PBEsol": {"guest_Hirshfeld_moment_muB": 0.0}, "RPBE": {"guest_Hirshfeld_moment_muB": 0.0}}], "at_the_interface": [{"form": "off its site, 0.2 Å from the plane, towards the TiN, with one Mo site left empty 2.9 Å away", "such_places_per_nm2": 2.82, "r²SCAN": {"site_without_the_guest": {"neighbours": "3 N at a mean 2.15 Å, 4 Si at a mean 2.78 Å, 3 Ti at a mean 2.81 Å and 3 Mo at a mean 3.07 Å", "Voronoi_volume_A3": 13.2}, "guest_off_that_site_A": 2.86, "guest_to_neighbours_A": {"N": [2.08, 2.08, 2.11], "Si": [2.49, 2.69, 2.96, 3.1], "Ti": [2.72, 2.92, 2.93]}, "guest_Voronoi_volume_A3": 13.3, "largest_move_of_the_host_A": 0.17, "guest_Bader_charge_e": 1.59, "guest_Hirshfeld_moment_muB": 0.0, "segregation_energy_eV": -2.62}, "PBEsol": {"guest_Hirshfeld_moment_muB": 0.0}, "RPBE": {"guest_Hirshfeld_moment_muB": 0.0}}, {"form": "in place of Mo, 2.0 Å from the plane (the roomiest site)", "such_places_per_nm2": 1.41, "r²SCAN": {"site_without_the_guest": {"neighbours": "9 Si at a mean 2.62 Å, 4 Mo at a mean 3.24 Å and 3 N at a mean 3.66 Å", "Voronoi_volume_A3": 14.1}, "guest_to_neighbours_A": {"Si": [2.45, 2.59, 2.6, 2.62, 2.64, 2.64, 2.68, 2.68, 2.73], "N": [3.22, 3.85, 3.85], "Mo": [3.24, 3.24, 3.25, 3.25]}, "guest_Voronoi_volume_A3": 14.3, "largest_move_of_the_host_A": 0.09, "guest_Bader_charge_e": 1.22, "guest_Hirshfeld_moment_muB": 0.0, "segregation_energy_eV": 0.19}}, {"form": "off its site, on the plane, with one Mo site (the tightest) left empty 2.8 Å away", "such_places_per_nm2": 1.41, "r²SCAN": {"site_without_the_guest": {"neighbours": "9 Si at a mean 2.53 Å and 2 Mo at a mean 3.11 Å", "Voronoi_volume_A3": 12.8}, "guest_off_that_site_A": 2.76, "guest_to_neighbours_A": {"N": [1.98, 2.17, 2.2], "Si": [2.5, 2.55, 2.72, 2.99]}, "guest_Voronoi_volume_A3": 13.2, "largest_move_of_the_host_A": 1.08, "guest_Bader_charge_e": 1.54, "guest_Hirshfeld_moment_muB": 0.0, "segregation_energy_eV": 0.49}}], "lowest_form": {"segregation_energy_eV": {"r²SCAN": -2.62, "PBEsol": -2.31, "RPBE": -2.32}, "agreement": "The methods agree on the sign. In r²SCAN, PBEsol and RPBE the interface binds the guest. They span 0.31 eV, or 12% of the largest."}, "cohesion": {"method": "The cell is parted between its two materials by 13 Å of vacuum, with a dipole correction, and relaxed. The change in the work of separation is the guest's energy on the faces less that in its lowest form at the interface (Rice and Wang's measure), so a positive one strengthens it and a negative one embrittles it. This is ideal brittle parting, with no plasticity, and it matters only as far as the guest gathers there. r²SCAN relaxed 6 of the potential's forms on the faces. The two materials stay joined at the cell's second interface.", "lab_check": "This sort missed its lab check, of the sign of a guest's effect on adhesion. With the guest in the lowest form that counted on either face, r²SCAN (in some cases r²SCAN+rVV10) had the right sign in 12 of 13 cases where it lowers a measured adhesion, and in 6 of 11 where it raises one (3 of 11 before we found values on oxides' faces unsound, and stopped counting them). With the guest kept on the wire's face those were 9 of 13 and 9 of 11. Most of the measurements are loose, and a bare face can be far more reactive than a real one.", "doubts": ["Some of these results are doubtful; see the notes after them."], "with_the_guest_on_the_face_of_the_wire": {"form": "0.4 Å beneath the outermost plane of the face of MoSi2, though open to the vacuum, with one Mo site left empty 2.1 Å away", "r²SCAN": {"site_without_the_guest": {"neighbours": "4 Si at a mean 2.49 Å and 3 Mo at a mean 2.89 Å"}, "guest_off_that_site_A": 2.08, "guest_to_neighbours_A": {"Si": [2.58, 2.6, 2.67], "Mo": [2.63, 2.91]}, "largest_move_of_the_host_A": 1.26, "guest_Bader_charge_e": 1.1, "guest_Hirshfeld_moment_muB": 1.24, "change_in_work_function_eV": -0.52, "segregation_energy_eV": -1.65}, "PBEsol": {"guest_Hirshfeld_moment_muB": 0.65}, "RPBE": {"guest_Hirshfeld_moment_muB": 0.88}, "change_in_work_of_separation_eV_per_guest": {"r²SCAN": 0.97, "PBEsol": 0.67, "RPBE": 0.82}, "at_this_coverage": {"r²SCAN": {"J_m2": 0.22, "percent_of_the_clean_work": 7.0}}, "agreement": "The methods agree on the sign. In r²SCAN, PBEsol and RPBE it raises the work of this parting, which may not be the easiest. They span 0.30 eV, or 31% of the largest."}, "with_the_guest_on_the_face_of_the_other_material": "No form there counted, so there's no value, though that parting may be the easier one.", "notes_on_the_results": {"doubts": ["A form on the faces that relaxed about 2.6 eV lower isn't counted, since in it the guest or a host's atom moved to the other element's site.", "The host's moves on the faces count from a stored cell, which moves by up to 1.1 Å with no guest.", "In r²SCAN, PBEsol and RPBE, on the faces, the cell without the guest is magnetic, and the guest can change its moments.", "So its faces are metastable, and the value of a guest that disturbs them is unsure by up to about 0.3 eV."]}}, "structure": {"about": "The lowest form at the interface, relaxed in r²SCAN, in Å, from the guest outwards. The interface is normal to z.", "cell": [[9.035, 0.0, 0.0], [4.496, 7.837, 0.0], [1.022, 0.592, 23.645]], "atoms": "Ti 0.00 0.00 0.00; N -0.20 1.75 1.09; N 1.43 -1.10 1.03; N -1.57 -0.94 1.06; Si -0.69 -0.54 -2.33; Si 1.52 0.93 -2.01; Ti 1.52 0.87 2.08; Mo 2.89 0.00 -0.05; Ti -0.07 -1.79 2.30; Ti -1.59 0.79 2.33; Si -1.47 2.56 0.09; Si 1.52 -2.70 0.08; Mo -0.75 2.12 -2.27; Mo 1.60 -1.86 -2.22; N -0.01 -0.03 3.43; Si -2.96 -1.82 0.06; N -3.02 1.89 0.94; N 0.16 -3.62 0.92; Si -2.95 0.74 -2.24; N 3.16 1.80 1.07; Si -0.72 -3.15 -2.24; Ti 3.05 -1.72 2.18; Ti 0.07 3.51 2.19; Mo -2.91 -1.85 -2.37; Ti -3.04 -1.74 2.48; Si 1.60 3.44 -2.22; Mo 0.47 0.15 -4.48; N 1.48 2.59 3.40; N 3.00 -0.04 3.42; Si 3.93 -0.58 -2.23; N -1.53 2.58 3.48; N -4.40 -0.95 1.03; N 1.50 -2.65 3.47; N -3.00 -3.33 1.14; N -1.50 -2.67 3.50; N -3.04 -0.01 3.55; Ti -0.03 1.70 4.63; Ti 1.48 -0.93 4.64; Mo 3.88 2.12 -2.27; Si -1.80 -1.16 -4.53; Si -1.80 1.47 -4.47; Ti -1.54 -0.92 4.72; Ti 2.91 3.51 2.19; Si 0.47 -2.46 -4.47; Ti 4.56 0.76 2.24; Si 4.48 2.55 0.09; Si 0.44 2.76 -4.48; Si 2.71 -1.15 -4.46; Si 2.71 1.45 -4.46; Ti 2.98 1.71 4.61; Ti -3.05 1.68 4.70; Ti -0.02 -3.53 4.70; Mo -4.07 0.15 -4.52; N 1.47 0.82 5.88; N -1.51 0.82 5.91; Mo -1.79 -3.78 -4.53; N -0.01 -1.78 5.91; N 4.49 2.57 3.47; N -4.56 -2.66 3.49; Si -5.16 -3.14 -2.27; Si -4.06 -2.47 -4.52; Ti -4.51 -0.91 4.70; Ti -3.00 -3.50 4.70; N -0.02 3.42 5.88; Si -0.65 -0.47 -6.75; N 2.98 -1.78 5.89; N -3.03 -1.79 5.96; Si 1.57 0.81 -6.75; Mo -0.68 2.12 -6.76; Ti -0.03 -0.07 7.15; Mo 1.59 -1.79 -6.76; N -6.17 -3.62 0.95; Si 4.95 2.75 -4.49; Ti 5.99 3.44 2.41; Si 6.08 3.42 -2.30; Si -2.94 0.81 -6.76; N 2.97 3.41 5.89; N 4.46 0.83 5.89; Si -0.67 -3.11 -6.76; Mo -2.92 -1.79 -6.77; Ti 1.46 2.54 7.11; Ti 2.97 -0.07 7.11; Ti -1.58 2.56 7.13; Si 1.59 3.43 -6.76; Ti 1.48 -2.71 7.13; Si 3.85 -0.48 -6.75; Ti -3.04 -0.05 7.20; Ti -1.51 -2.69 7.20; Mo 3.84 2.12 -6.77; Ti -6.02 -3.52 4.68; N -1.45 -0.89 8.27; N -0.03 1.69 8.32; N 1.49 -0.94 8.32; Mo -6.32 -3.76 -4.52; Ti 4.48 2.55 7.15; N -3.03 1.67 8.17; N -0.02 -3.53 8.17; Ti -4.56 -2.69 7.21; N 2.98 1.68 8.27; Mo 0.46 0.19 -9.04; Si -5.20 -3.11 -6.76; N 5.99 3.43 5.92; Si -1.80 -1.12 -9.00; Si -1.78 1.49 -9.04; Si 0.48 -2.41 -9.03; N -4.66 -0.87 8.18; Si 0.44 2.78 -9.02; N -3.03 -3.68 8.18; Si 2.70 -1.12 -9.02; Si 2.72 1.49 -9.02; Si 6.10 3.44 -6.75; Mo -4.06 0.18 -9.01; Mo -1.79 -3.73 -9.01; Mo 1.50 0.82 9.80; Si -0.87 -0.55 9.99; Si -4.03 -2.42 -9.00; Si -0.75 2.09 9.99; Si 1.49 -1.76 9.99; Si 4.94 2.78 -9.01; Si 1.50 3.61 9.92; Si 3.92 -0.57 9.92; Mo -3.03 0.89 10.20; Mo -0.70 -3.14 10.20; N -6.01 -3.53 8.16; Si 3.68 2.08 9.96; Si -3.07 -1.82 10.43; Si -0.64 -0.44 -11.33; Si 1.55 0.83 -11.39; Mo -0.67 2.14 -11.31; Mo 1.59 -1.75 -11.31; Mo -6.31 -3.74 -9.01; Si -2.93 0.84 -11.27; Si -0.67 -3.06 -11.27; Mo -2.90 -1.75 -11.23; Si 1.60 3.44 -11.28; Si 3.84 -0.42 -11.28; Mo -5.33 -3.13 10.21; Mo 3.82 2.15 -11.23; Si 6.02 3.44 10.35; Si -5.21 -3.08 -11.19; Si 6.12 3.48 -11.23"}, "run_times": ["relaxations with the learned potential PET-MAD, which propose the guest's sites, 3 runs (81 to 141 atoms): 56 to 577 s each on 16 vCPUs (AMD EPYC, Intel Xeon).", "r²SCAN relaxation, 12 runs (81 to 141 atoms): 53 to 725 s each on 8 vCPUs (AMD EPYC, AMD EPYC 9755, Intel Xeon 6975P-C).", "r²SCAN single point, with a search for lower electronic states, in the DFT code, 4 runs (81 atoms): 231 to 1,288 s each on 8 vCPUs (AMD EPYC, Intel Xeon).", "PBEsol stresses of the perfect crystal, for its lattice, in the DFT code (3 atoms): 20 s on 16 vCPUs (AMD EPYC).", "PBEsol single point, with a search for lower electronic states, in the DFT code, 4 runs (81 atoms): 135 to 254 s each on 8 vCPUs (AMD EPYC, Intel Xeon).", "RPBE stresses of the perfect crystal, for its lattice, in the DFT code (3 atoms): 19 s on 16 vCPUs (AMD EPYC).", "RPBE single point, with a search for lower electronic states, in the DFT code, 4 runs (81 atoms): 134 to 405 s each on 8 vCPUs (AMD EPYC).", "r²SCAN single point, with a search for lower electronic states, in the DFT code, 4 runs (141 atoms): 490 to 1,029 s each on 16 vCPUs (AMD EPYC, Intel Xeon 6975P-C).", "PBEsol single point, with a search for lower electronic states, in the DFT code (141 atoms): 406 s on 16 vCPUs (AMD EPYC 9755).", "PBEsol single point, with a search for lower electronic states, in the DFT code, 2 runs (141 atoms): 29 to 33 s each on one H200.", "RPBE single point, with a search for lower electronic states, in the DFT code (141 atoms): 488 s on 16 vCPUs (Intel Xeon).", "RPBE single point, with a search for lower electronic states, in the DFT code, 2 runs (141 atoms): 32 to 33 s each on one H200.", "r²SCAN relaxation (141 atoms): 34 s on one H200.", "r²SCAN relaxation, 11 runs (141 to 432 atoms): 17 to 127 s each on one H100.", "r²SCAN relaxation (141 atoms): 8,398 s on 16 vCPUs (AMD EPYC 9755).", "r²SCAN single point, with a search for lower electronic states, in the DFT code (141 atoms): 35 s on one H200.", "r²SCAN single point, with a search for lower electronic states, in the DFT code, 5 runs (141 to 432 atoms): 57 to 109 s each on one H100.", "PBEsol single point, with a search for lower electronic states, in the DFT code, 3 runs (141 to 432 atoms): 28 to 41 s each on one H100.", "RPBE single point, with a search for lower electronic states, in the DFT code, 3 runs (141 to 432 atoms): 31 to 44 s each on one H100.", "rev-vdW-DF2 stresses of the perfect crystal, for its lattice, in the DFT code (3 atoms): 36 s on 16 vCPUs (Intel Xeon).", "rev-vdW-DF2 single point, with a search for lower electronic states, in the DFT code, 2 runs (81 atoms): 227 to 248 s each on 8 vCPUs (AMD EPYC, Intel Xeon).", "rev-vdW-DF2 single point, with a search for lower electronic states, in the DFT code, 2 runs (432 atoms): 33 to 35 s each on one H100."]}